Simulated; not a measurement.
{"material": "amorphous SiO₂/largely crystalline HfO₂ with an oxide layer of 50% In and 50% Li", "family": "dipole layers between amorphous silica and largely crystalline hafnia", "design": {"dopant": "Li", "codopant": "In", "share": 50}, "added_cations_1e14_per_cm2": {"In": 3.63, "Li": 3.63}, "method": "Learned potentials made this structure. NEP89 quenched the two films, and PET-MAD relaxed them, and then, with every mass set to 25 u, melted the middle of the stack at 5000 K, held it at 3200 K for 4.5 ps, cooled it to 1400 K in 9 ps and then to 100 K, and relaxed it. r²SCAN at 500 eV (PAW, Γ point, dipole correction) then relaxed it for up to 12 steps, towards 0.12 eV/Å. Atoms tagged 0 stayed where the potentials put them, and those tagged 2 moved as one body. The undoped stacks' and crystalline oxides' values were calculated beforehand in the DFT code, with the same PAW files. A threshold shift is the vacuum step of a blank, which is the same stack with a layer of HfO₂, less this stack's.", "check_against_measurements": "This method missed its check: for six elements, differences between mean shifts were 0.32 V off, where 0.25 was allowed and predicting no change gives 0.44. That supports a large change's direction, and not its size. The other quantities are unchecked. No measured shift was compared for In. No measured shift was compared for Li.", "limits": "There is no silicon channel, gate metal or fixed charge, and the layer was put at the interface by hand. The potentials have no explicit long-range electrostatics. PET-MAD's energies favour large dipoles more than r²SCAN's do, so it probably exaggerates differences between layers. The slab's free faces can set its gap. The melt's height is fixed by an assumed volume for each oxide, which the added thickness mostly repeats.", "note": "This is one small glass. Its step scatters from glass to glass by 0.6 to 1.2 V, depending on the layer, so only the mean of many is a prediction. A state's shares are as the DFT code divides it among the atoms, and another division would give other shares.", "zero_of_the_shifts": "The blank only adds HfO₂ to HfO₂, which should shift nothing, yet its vacuum step lies 0.26 ± 0.05 V from that of the stack with no layer, for an unknown cause. So the zero of these shifts is unsure by about that much, and those from the blank were mostly more negative than the measured ones.", "threshold_shift_of_all_cells_V": {"mean": -0.662, "standard_error": 0.074, "cells": 127, "mean_from_the_stack_with_no_layer": -0.394}, "r2SCAN": {"vacuum_step_hafnia_less_silica_eV": -0.495, "slab_gap_eV": 3.159, "highest_filled_state_shares": {"Si": 0.0, "O": 0.95, "Hf": 0.05, "Li": 0.0, "In": 0.0}, "lowest_empty_state_shares": {"Si": 0.09, "O": 0.53, "Hf": 0.01, "Li": 0.03, "In": 0.34}, "threshold_shift_V": -1.3, "largest_force_left_eV_per_angstrom": 0.067, "dopants": {"In": {"effective_coordination_number": 5.02, "oxygen_bond_angstrom": 2.155, "share_of_its_oxygens_on_Si": 0.79, "share_of_its_oxygens_on_Hf": 0.26}, "Li": {"effective_coordination_number": 2.76, "oxygen_bond_angstrom": 1.962, "share_of_its_oxygens_on_Si": 0.9, "share_of_its_oxygens_on_Hf": 0.1}}, "Si_O_Si_bridges": 38, "oxygens_on_one_Si": 20, "O_O_bonds": 0}, "structure_from_the_learned_potentials": {"cell_angstrom": [10.5, 10.5, 28.0], "elements": "Si O O Si O O Si O O O O O O O O O O O Si Si O Si O O O O Si Si O O Si O O Si Si O Si O Si Si O O O O Si Si O O O O O O O Si Si O O O Si Si Si O O Si O O O Si O O O Si O O O O Hf O O O O Hf O O O O Hf O O O O O O Hf O Hf O O Hf O O O O Hf Hf Hf Hf Hf O Hf Hf Hf Hf O Hf Hf Hf O Hf O O O O Hf O Hf O O O O O O O O O O Hf O O Hf O Hf O O O Li Li O In Li Li O In O O O In O In O", "tags": "0010011010001101100100001001101110110010011110000110110111001001011101011112112111121122221212222122122211212111212211221112211122121222112221121111111111111111", "positions_angstrom": [[9.808, 4.388, 5.929], [6.827, 3.411, 7.723], [9.507, 5.996, 11.528], [0.954, 9.727, 6.376], [6.502, 7.398, 5.38], [5.014, 7.065, 9.759], [3.025, 4.509, 9.194], [2.878, 5.903, 8.285], [8.694, 7.538, 9.686], [0.759, 0.532, 5.391], [5.803, 4.938, 5.932], [9.678, 7.114, 7.384], [3.708, 7.466, 12.038], [8.848, 9.161, 14.851], [9.866, 4.404, 7.544], [2.797, 8.241, 8.938], [0.574, 0.642, 11.118], [4.779, 7.23, 7.218], [6.358, 0.833, 6.364], [9.442, 0.43, 11.079], [8.28, 4.0, 5.535], [10.03, 7.358, 5.821], [0.396, 3.266, 5.436], [7.738, 0.859, 7.263], [6.767, 3.581, 10.214], [0.888, 8.255, 5.695], [6.811, 3.658, 6.126], [10.079, 7.01, 10.395], [0.531, 8.181, 10.898], [4.859, 0.7, 7.081], [0.15, 4.415, 8.944], [5.673, 5.557, 11.823], [8.232, 4.056, 12.291], [3.263, 0.778, 7.515], [5.804, 3.093, 8.994], [3.213, 4.939, 10.704], [3.914, 7.117, 8.561], [10.159, 9.804, 7.398], [0.248, 2.84, 16.124], [6.037, 6.415, 6.576], [4.265, 3.652, 8.542], [8.15, 5.908, 17.202], [5.387, 1.62, 9.652], [1.614, 3.754, 8.865], [5.166, 7.064, 11.38], [0.844, 1.93, 6.241], [7.196, 6.24, 7.734], [6.655, 10.052, 5.383], [10.175, 5.834, 5.255], [3.33, 2.32, 11.377], [0.373, 6.004, 9.377], [2.39, 1.992, 6.804], [7.954, 8.438, 17.311], [3.998, 1.185, 10.443], [7.415, 8.677, 5.778], [9.07, 9.68, 12.056], [9.808, 3.763, 10.154], [2.994, 0.882, 9.109], [9.21, 0.554, 7.91], [8.287, 7.394, 8.153], [9.76, 4.337, 11.691], [6.299, 2.237, 5.52], [8.869, 8.301, 5.133], [2.872, 6.86, 13.317], [10.222, 1.77, 7.441], [4.75, 3.041, 17.823], [8.333, 1.625, 11.529], [7.249, 2.856, 11.629], [7.6, 8.695, 7.42], [9.033, 0.294, 9.481], [2.43, 9.941, 7.044], [8.958, 4.53, 17.638], [0.922, 9.354, 14.902], [6.611, 6.012, 14.744], [9.962, 5.018, 18.864], [6.199, 8.98, 22.855], [3.091, 3.996, 17.562], [2.703, 5.305, 19.1], [2.701, 8.982, 22.857], [6.142, 5.753, 19.232], [1.736, 3.474, 16.13], [7.696, 7.139, 18.852], [4.278, 5.643, 16.947], [4.446, 6.577, 20.853], [2.407, 2.388, 18.58], [2.47, 7.865, 18.6], [4.444, 2.579, 22.429], [9.697, 6.541, 22.814], [0.948, 9.301, 21.044], [2.697, 3.728, 22.867], [10.39, 1.71, 15.004], [6.195, 1.286, 22.8], [4.589, 0.284, 17.004], [2.698, 10.416, 21.324], [0.94, 1.331, 20.844], [6.2, 10.417, 21.327], [4.443, 1.326, 20.843], [1.293, 6.822, 13.176], [9.699, 10.421, 21.33], [9.699, 8.984, 22.862], [10.355, 1.932, 17.456], [4.448, 9.299, 21.038], [7.948, 1.33, 20.848], [4.449, 7.833, 22.434], [1.057, 0.888, 18.767], [8.096, 1.386, 18.589], [0.945, 2.579, 22.434], [9.912, 10.493, 15.927], [6.192, 3.728, 22.857], [0.765, 6.755, 18.714], [4.845, 6.766, 15.391], [8.011, 7.404, 15.583], [7.95, 7.833, 22.434], [4.272, 8.132, 16.915], [6.196, 5.168, 21.333], [2.696, 5.168, 21.339], [4.338, 6.883, 18.682], [8.05, 3.317, 18.179], [0.948, 7.835, 22.439], [9.696, 1.288, 22.805], [6.219, 8.38, 15.418], [2.794, 0.004, 19.267], [3.222, 7.792, 14.646], [9.698, 5.171, 21.34], [7.951, 6.579, 20.852], [2.145, 8.504, 16.457], [9.646, 0.286, 19.274], [6.283, 0.481, 19.046], [7.948, 4.053, 21.047], [7.952, 9.302, 21.042], [9.656, 7.697, 19.128], [2.698, 6.54, 22.81], [5.933, 8.269, 18.81], [2.694, 1.286, 22.795], [0.947, 4.054, 21.052], [6.201, 6.537, 22.805], [6.095, 9.513, 17.174], [9.114, 6.721, 13.963], [4.443, 4.05, 21.042], [7.946, 2.582, 22.434], [9.695, 3.73, 22.866], [4.322, 1.312, 18.648], [9.729, 4.123, 16.24], [0.944, 6.582, 20.856], [0.441, 3.911, 12.609], [0.331, 5.382, 13.992], [1.406, 7.123, 8.249], [3.885, 10.242, 11.15], [7.461, 6.088, 12.794], [1.393, 2.322, 11.846], [7.263, 9.45, 12.48], [0.939, 9.994, 17.267], [4.318, 4.001, 12.223], [3.706, 5.501, 13.8], [6.435, 7.878, 12.0], [7.954, 0.441, 16.85], [2.069, 9.556, 10.432], [5.962, 2.697, 12.557], [10.329, 8.436, 13.353], [0.948, 6.991, 16.688]]}, "structure_after_r2SCAN": {"cell_angstrom": [10.5, 10.5, 28.0], "elements": "Si O O Si O O Si O O O O O O O O O O O Si Si O Si O O O O Si Si O O Si O O Si Si O Si O Si Si O O O O Si Si O O O O O O O Si Si O O O Si Si Si O O Si O O O Si O O O Si O O O O Hf O O O O Hf O O O O Hf O O O O O O Hf O Hf O O Hf O O O O Hf Hf Hf Hf Hf O Hf Hf Hf Hf O Hf Hf Hf O Hf O O O O Hf O Hf O O O O O O O O O O Hf O O Hf O Hf O O O Li Li O In Li Li O In O O O In O In O", "tags": "0010011010001101100100001001101110110010011110000110110111001001011101011112112111121122221212222122122211212111212211221112211122121222112221121111111111111111", "positions_angstrom": [[9.808, 4.388, 5.929], [6.827, 3.411, 7.723], [9.489, 5.95, 11.5], [0.954, 9.727, 6.376], [6.502, 7.398, 5.38], [5.018, 7.051, 9.744], [3.013, 4.501, 9.178], [2.878, 5.903, 8.285], [8.691, 7.516, 9.684], [0.759, 0.532, 5.391], [5.803, 4.938, 5.932], [9.678, 7.114, 7.384], [3.658, 7.434, 11.979], [8.751, 9.115, 14.742], [9.866, 4.404, 7.544], [2.801, 8.245, 8.938], [0.547, 0.577, 11.14], [4.779, 7.23, 7.218], [6.358, 0.833, 6.364], [9.412, 0.379, 11.075], [8.28, 4.0, 5.535], [10.03, 7.358, 5.821], [0.396, 3.266, 5.436], [7.738, 0.859, 7.263], [6.789, 3.554, 10.201], [0.888, 8.255, 5.695], [6.811, 3.658, 6.126], [10.07, 6.973, 10.386], [0.524, 8.148, 10.869], [4.859, 0.7, 7.081], [0.15, 4.391, 8.942], [5.63, 5.522, 11.785], [8.226, 4.012, 12.279], [3.263, 0.778, 7.515], [5.802, 3.088, 8.995], [3.188, 4.902, 10.693], [3.914, 7.117, 8.561], [10.159, 9.804, 7.398], [0.15, 2.779, 15.94], [6.037, 6.415, 6.576], [4.265, 3.652, 8.542], [8.065, 5.85, 17.082], [5.372, 1.621, 9.653], [1.614, 3.744, 8.816], [5.142, 7.038, 11.367], [0.844, 1.93, 6.241], [7.196, 6.24, 7.734], [6.655, 10.052, 5.383], [10.175, 5.834, 5.255], [3.302, 2.283, 11.384], [0.372, 5.977, 9.368], [2.39, 1.992, 6.804], [7.835, 8.396, 17.214], [3.983, 1.171, 10.436], [7.415, 8.677, 5.778], [9.013, 9.612, 12.004], [9.827, 3.724, 10.155], [2.99, 0.883, 9.102], [9.21, 0.554, 7.91], [8.287, 7.394, 8.153], [9.757, 4.3, 11.694], [6.299, 2.237, 5.52], [8.869, 8.301, 5.133], [2.799, 6.811, 13.239], [10.222, 1.77, 7.441], [4.623, 2.955, 17.66], [8.326, 1.588, 11.524], [7.243, 2.816, 11.621], [7.6, 8.695, 7.42], [9.023, 0.286, 9.471], [2.43, 9.941, 7.044], [8.865, 4.46, 17.475], [0.853, 9.334, 14.798], [6.534, 5.964, 14.672], [9.898, 4.91, 18.682], [6.068, 8.902, 22.724], [2.979, 3.93, 17.427], [2.586, 5.232, 18.97], [2.569, 8.905, 22.726], [6.022, 5.682, 19.085], [1.637, 3.417, 15.963], [7.58, 7.073, 18.739], [4.157, 5.57, 16.824], [4.314, 6.5, 20.721], [2.276, 2.343, 18.45], [2.354, 7.799, 18.465], [4.312, 2.502, 22.298], [9.566, 6.463, 22.682], [0.816, 9.224, 20.912], [2.566, 3.65, 22.735], [10.293, 1.652, 14.819], [6.064, 1.209, 22.668], [4.416, 0.186, 16.891], [2.566, 10.339, 21.192], [0.808, 1.254, 20.712], [6.068, 10.34, 21.195], [4.312, 1.249, 20.712], [1.224, 6.752, 13.094], [9.567, 10.344, 21.198], [9.568, 8.907, 22.73], [10.267, 1.857, 17.264], [4.317, 9.222, 20.906], [7.816, 1.253, 20.716], [4.318, 7.756, 22.302], [0.929, 0.841, 18.64], [7.957, 1.327, 18.459], [0.814, 2.502, 22.302], [9.815, 10.464, 15.813], [6.061, 3.65, 22.725], [0.661, 6.668, 18.579], [4.756, 6.707, 15.299], [7.91, 7.376, 15.5], [7.819, 7.756, 22.303], [4.199, 8.053, 16.816], [6.064, 5.09, 21.201], [2.565, 5.091, 21.208], [4.236, 6.803, 18.57], [7.954, 3.251, 18.014], [0.817, 7.758, 22.307], [9.564, 1.211, 22.673], [6.12, 8.346, 15.304], [2.651, -0.057, 19.13], [3.134, 7.748, 14.559], [9.566, 5.093, 21.209], [7.819, 6.502, 20.72], [2.052, 8.461, 16.372], [9.512, 0.248, 19.135], [6.146, 0.413, 18.898], [7.817, 3.976, 20.915], [7.82, 9.225, 20.91], [9.546, 7.594, 19.003], [2.566, 6.463, 22.678], [5.817, 8.207, 18.72], [2.562, 1.208, 22.663], [0.815, 3.977, 20.92], [6.069, 6.46, 22.673], [5.961, 9.457, 17.08], [9.068, 6.66, 13.93], [4.312, 3.973, 20.91], [7.814, 2.504, 22.302], [9.564, 3.653, 22.734], [4.18, 1.246, 18.518], [9.624, 4.059, 16.062], [0.812, 6.504, 20.724], [0.418, 3.876, 12.639], [0.259, 5.369, 14.066], [1.412, 7.115, 8.274], [3.891, 10.22, 11.132], [7.425, 6.02, 12.758], [1.356, 2.22, 11.962], [7.247, 9.378, 12.66], [0.8, 9.917, 17.165], [4.286, 3.959, 12.221], [3.637, 5.459, 13.73], [6.399, 7.847, 12.003], [7.841, 0.388, 16.724], [2.074, 9.51, 10.479], [5.945, 2.665, 12.526], [10.271, 8.372, 13.295], [0.848, 6.939, 16.544]]}, "run_times": ["melt and quench of 2 cells with the learned potential PET-MAD, 64 runs (160 atoms): 4,083 to 8,524 s each on 4 vCPUs (AMD EPYC).", "r²SCAN relaxation, 127 runs (160 atoms): 105 to 904 s each on 16 vCPUs (AMD EPYC, Intel Xeon).", "HSE06 single point, 4 runs (160 atoms): 442 to 1,433 s each on 16 vCPUs (AMD EPYC, Intel Xeon)."]}